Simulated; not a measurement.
{"formula": "HoCu2In", "space_group": "Fm-3m", "property": "plasma frequency and Fermi velocity", "method": {"name": "r²SCAN", "program": "Our DFT code and BoltzTraP2 26.3.1", "known_error": "In our tests on 28 metals, its plasma frequencies missed the measured ones by 13% in the median and were mostly too high, most of all in the magnets Fe and FeSn, at 1.7 and 2.6 times the measured."}, "notes": ["BoltzTraP2 interpolated the bands from 256 irreducible k-points. The sums over the Fermi surface are at 300 K, without spin–orbit coupling. The plasma frequency is Drude's, unscreened. All electrons are taken to have one mean free path λ, which isn't calculated. Correlations that make electrons heavier are left out.", "The remaining notes are on the crystal's structure and ground state.", "Ho is calculated as trivalent, with its 4f electrons held in the core, so their moment and levels are left out. Its PAW file is pslibrary's, regenerated with an added f projector that was set by agreement with VASP."], "structure": {"cell": {"a": 6.551}, "sites": [["Ho", "4a", 0, 0, 0], ["Cu", "8c", 0.25, 0.25, 0.25], ["In", "4b", 0.5, 0.5, 0.5]], "relaxed_in": "r²SCAN", "starting_structure": "a measured one from the Crystallography Open Database"}, "values": {"plasma_frequency_eV": 5.16, "rms_fermi_velocity_1e5_m_per_s": 7.38, "resistivity_times_mean_free_path_1e-16_ohm_m2": 14.3}, "ground_state": {"method": "r²SCAN", "program": "our DFT code", "energy_above_hull_meV_per_atom": 31, "magnetic_order_without_4f_moments": "none"}, "notes_on_the_results": {"notes": ["On their own k-mesh, these sums have 0.33 states per eV and atom at the Fermi level."]}, "run_times": {"this_property": ["Our DFT code, r²SCAN single point with band energies, 5 runs (4 atoms, 9×9×9 k-mesh): from 8 s (bands at 45 k-points) to 13 s (bands at 320 k-points) on 4 vCPUs (AMD EPYC), summing to 52 s.", "BoltzTraP2, band interpolation and Boltzmann transport, 3 runs (4 atoms, 4 bands): from 8 s (45 irreducible k-points) to 9 s (256 irreducible k-points) on 4 vCPUs (Intel Xeon), summing to 26 s.", "Together these used 5.2 vCPU-minutes."]}}